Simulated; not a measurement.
{"formula": "Sc6RhCu2", "space_group": "Immm", "property": "orbital make-up of the electronic states", "method": {"name": "r²SCAN, with Löwdin's projections of the states", "program": "our DFT code", "known_error": "In our tests on 61 crystals, our DFT code and VASP agreed within 0.05 eV on a centre and 1 point on a share nine times in ten, but another choice of orbitals often changes a share by 10 to 60% of itself, and typically moves a centre by 0.1 eV, or by 0.3 for an early metal's d and 0.7 for a metal's p."}, "notes": ["Our DFT code projects the states on free atoms' orbitals, made orthogonal by Löwdin's method, and our own script averages over energy, so counts and shares are approximate.", "A shell's centre is the mean energy of the middle 80% of its filled states, over all its element's atoms, and its marks are the means around their 10% and 90% points. Its count includes its share of the bonds, so a formally empty shell has one too.", "Energies are from the Fermi level, and states are counted down to −12 eV, or −17 for Sc 3d. A shell may have gaps between its marks, so its centre is a mean and needn't be a level. Weight in a distant band can pull a mark far out, and the centre too.", "Densities of states are of both spins, and are converged to about 5%, except beside narrow peaks and in dips. Those at the Fermi level are averaged over about 0.1 eV, so beside a steep edge they take in its tail.", "The rest of the states lies in shells that aren't named, such as most elements' outer s, or in no orbital, as between the atoms. Most metals' empty p shells aren't projected on, so their neighbours' counts and shares take in part of that weight.", "The d shell of Sc is wide enough to take in part of the neighbours' states, so its weight in the filled states and at the Fermi level can be too high."], "structure": {"cell": {"a": 8.687, "b": 8.803, "c": 9.177}, "sites": [["Sc", "8l", 0, 0.1793, 0.2589], ["Sc", "8m", 0.3265, 0, 0.2832], ["Sc", "8n", 0.2578, 0.1923, 0], ["Rh", "2a", 0, 0, 0], ["Rh", "2b", 0, 0.5, 0.5], ["Cu", "4f", 0.3706, 0.5, 0], ["Cu", "4g", 0, 0.3585, 0]], "relaxed_in": "r²SCAN", "starting_structure": "a calculated one from the Alexandria database"}, "values": {"filled_shells": {"Sc 3d": {"electrons_per_atom": 1.9, "centre_eV": -1.39, "lower_mark_eV": -3.6, "upper_mark_eV": -0.2}, "Rh 4d": {"electrons_per_atom": 8.4, "centre_eV": -2.73, "lower_mark_eV": -3.4, "upper_mark_eV": -2.0}, "Cu 3d": {"electrons_per_atom": 9.7, "centre_eV": -3.57, "lower_mark_eV": -4.1, "upper_mark_eV": -2.8}}, "states_at_the_fermi_level_per_eV_per_atom": 0.78, "mean_states_per_eV_per_atom_in_ranges_from_the_fermi_level": {"−1.5 to 0 eV": 0.74, "−0.3 to 0 eV": 0.84, "0 to 0.3 eV": 0.83, "0 to 1.5 eV": 1.2}, "shares_at_the_fermi_level_percent": {"Sc 3d": 70, "Cu 3d": 3, "Rh 4d": 2, "the rest": 26}, "states_at_the_fermi_level_per_eV_per_atom_of_its_element": {"Sc 3d": 0.82, "Rh 4d": 0.13, "Cu 3d": 0.089}}, "ground_state": {"method": "r²SCAN", "program": "our DFT code", "energy_above_hull_meV_per_atom": 37, "magnetic_order": "none"}, "notes_on_the_results": {"notes": ["Within 1.5 eV of the Fermi level the density of states, per eV and atom and averaged over about 0.1 eV, is highest (1.95) at +1.25 eV. Within 1.5 eV of the Fermi level it is lowest (0.36) at −1.25 eV."]}, "run_times": {"this_property": ["Our DFT code, r²SCAN single point with density of states (18 atoms, 6×6×6 k-mesh, 11×11×11 k-mesh for the density of states): 2.3 min on 16 vCPUs (Intel Xeon)."]}}